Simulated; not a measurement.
{"formula": "Na2SO4", "space_group": "Cmcm", "property": "dielectric response", "method": {"name": "r²SCAN perturbation theory, at 0 K", "program": "dft", "known_error": "In our tests against measurements, in r²SCAN, electronic permittivities of main-group and closed-shell compounds were typically 4% too high (65 crystals)."}, "notes": ["The indices and the reflectance, at normal incidence, hold well below the gap and above the vibrations, and the polarisability is by Clausius and Mossotti's relation. A single permittivity is a mean over directions, and the single index and the reflectance follow from the mean electronic permittivity. The principal indices are listed lowest first, and the birefringence is their spread.", "Tensors have x along a and y in the plane of a and b, and a Born tensor is that of the atom at its site's listed position, with a row for each direction of the field. An element's sites are numbered in the structure's order.", "The listed frequencies are harmonic, at Γ and transverse, with each degenerate set given once. Stability away from Γ wasn't calculated.", "The remaining notes are on the crystal's structure and ground state.", "The gap in r²SCAN is typically 20 to 30% too narrow, by our tests."], "caution": "Some of these results are doubtful; see the notes after them.", "values": {"static_permittivity": null, "electronic_permittivity": 2.22, "ionic_permittivity": null, "refractive_index": 1.49, "principal_refractive_indices": [1.489, 1.491, 1.491], "birefringence": 0.002, "reflectance_below_the_gap": 0.039, "electronic_polarisability_Å3_per_formula_unit": 5.95, "static_permittivity_tensor": null, "electronic_permittivity_tensor": [[2.22, 0, 0], [0, 2.22, 0], [0, 0, 2.22]], "born_charges_e": [{"site": "Na1", "mean": 1.14, "tensor": [[1.2, 0, 0], [0, 1.16, 0.12], [0, -0.09, 1.05]]}, {"site": "Na2", "mean": 1.1, "tensor": [[1.08, 0, 0], [0, 1.09, 0], [0, 0, 1.13]]}, {"site": "S", "mean": 3.24, "tensor": [[3.14, 0, 0], [0, 3.23, 0], [0, 0, 3.34]]}, {"site": "O1", "mean": -1.35, "tensor": [[-0.94, 0, 0], [0, -1.35, -0.52], [0, -0.55, -1.77]]}, {"site": "O2", "mean": -1.38, "tensor": [[-1.78, 0.54, 0], [0.52, -1.38, 0], [0, 0, -0.99]]}], "infrared_active_frequencies_cm-1": [28, 122, 128, 185, 196, 205, 231, 236, 243, 246, 472, 597, 612, 623, 988, 1087, 1137, 1137], "permittivity_that_each_adds": null, "other_optical_frequencies_cm-1": [62, 69, 101, 128, 135, 160, 173, 173, 182, 184, 255, 441, 452, 462, 602, 628, 629, 989, 1069, 1131, 1202], "highest_polar_longitudinal_frequency_cm-1": 1224}, "measured": ["Measured on Na2SO4 (thenardite, Fddd): highest zone-centre phonon 1154 cm⁻¹ (Raman spectroscopy).", "Measured on Na2SO4 (Fddd): refractive index 1.464 (at 589 nm, single value).", "Measured on Na2SO4 (orthorhombic, Fddd): refractive index 1.484.", "Measured on Na2SO4 (thenardite, Fddd): size of the birefringence 0.015 (single crystal, at 589 nm).", "Measured on Na2SO4 (thenardite, Fddd): size of the birefringence 0.013."], "structure": {"cell": {"a": 5.599, "b": 8.876, "c": 6.934}, "sites": [["Na", "4a", 0, 0, 0], ["Na", "4c", 0, 0.3112, 0.25], ["S", "4c", 0, 0.65, 0.25], ["O", "8f", 0, 0.2541, 0.5767], ["O", "8g", 0.216, 0.5517, 0.25]], "relaxed_in": "r²SCAN", "starting_structure": "a measured one from the Crystallography Open Database"}, "ground_state": {"method": "r²SCAN", "program": "dft", "energy_above_hull_meV_per_atom": 0, "magnetic_order": "none"}, "notes_on_the_results": {"notes": ["The static permittivity is too unsure to count as a result. A polar vibration, at 28 cm⁻¹, is too near zero to tell whether the crystal would distort, since for such a vibration a real frequency under 31 cm⁻¹ can't be told from an imaginary one. As calculated, the static permittivity would be 50.2 along a, 5.09 along b and 4.49 along c, with a mean of 19.9. The polar vibrations' mean frequency, weighted by what each adds and taken over inverse squares, is only roughly 30 cm⁻¹.", "The lowest optical vibration's kinetic energy is 68% O and 30% Na, and the highest one's 55% O and 45% S.", "The structure's symmetry forbids piezoelectricity."]}, "run_times": {"this_property": ["r²SCAN DFPT Γ-point phonons, permittivity and Born charges with their ground state (14 atoms, 60 k-points, further k-points of its own for the field's response): 24 s on 16 vCPUs (Intel Xeon)."]}}